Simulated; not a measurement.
{"formula": "Tl2IrBr2Cl4", "space_group": "C2/m", "property": "relaxed structure and formation energy", "method": {"name": "r²SCAN+rVV10", "program": "Our DFT code, and our DFT code for spin–orbit coupling, in r²SCAN's locally collinear form"}, "notes": ["The values with spin–orbit coupling rest on a further run, with no atom moved and the spins started along c. All the others leave it out. In our tests on six compounds, our DFT code and VASP differed by 0.01 eV per atom on average in the coupling's effect on the formation energy.", "The hull is built from a list of measured and predicted phases of these elements, in the same method. Most of those were relaxed by a learned potential and then loosely by DFT, which in a few left the potential's cell as it was.", "In our tests the cohesive energies of 22 transition metals missed by 0.4 eV per atom on average, and a compound carries its elements' errors in proportion.", "Without spin–orbit coupling, which lowers free atoms of Tl, Pb, Bi and Po, the cohesive energy is too high.", "The states at the Fermi level are averaged over about 0.1 eV.", "The formation energy is relative to hcp Tl, fcc Ir, solid Br₂ and Cl₂ molecules.", "Our list of phases has no other structure of this formula, so none was compared.", "Without a U, r²SCAN+rVV10 can turn an insulating oxide or halide with moments into a metal.", "The magnetic orders were compared without spin–orbit coupling, which is strong on Ir, and can change which is lowest.", "r²SCAN+rVV10 can give a metal moments that are too large, or that the real one lacks, and can choose the wrong order."], "values": {"formation_energy_eV_per_atom": -0.886, "energy_above_hull_meV_per_atom": 4, "cohesive_energy_eV_per_atom": 3.16, "band_gap_eV": 0.0, "states_at_fermi_level_per_eV_per_atom": 0.6, "unenhanced_sommerfeld_coefficient_mJ_per_K2_per_mol_of_atoms": 1.42, "density_g_per_cm3": 6.38, "volume_Å3_per_atom": 26.12, "magnetic_order": "ferromagnetic", "kind_of_order_is_decided_in_this_method": true, "net_moment_μB_per_formula_unit": 1.0, "formation_energy_with_spin_orbit_eV_per_atom": -0.867, "band_gap_with_spin_orbit_eV": 0.0, "dimensions_of_bonding": 3, "is_polar": false, "nearest_neighbours_Å": {"Ir–Cl": 2.32, "Ir–Br": 2.46, "Tl–Cl": 3.35}, "neighbours": {"Tl": "8 Cl at 3.35 to 3.60 Å and 4 Br (1 at 3.38, 2 at 3.45 and 1 at 3.52 Å) [TlCl₈Br₄ cuboctahedron]", "Ir": "4 Cl at 2.32 Å and 2 Br at 2.46 Å [IrCl₄Br₂ octahedron]", "Br": "1 Ir at 2.46 Å and 4 Tl (1 at 3.38, 2 at 3.45 and 1 at 3.52 Å)", "Cl": "1 Ir at 2.32 Å and 4 Tl at 3.35 to 3.60 Å"}, "lowest_mixture_of_other_formulas": [{"formula": "Tl2IrCl6", "space_group": "Fm-3m", "share_of_atoms": 0.5, "formation_energy_eV_per_atom": -1.014, "structure_is_from": "Alexandria"}, {"formula": "Tl2IrBr4Cl2", "space_group": "C2/m", "share_of_atoms": 0.5, "formation_energy_eV_per_atom": -0.764, "structure_is_from": "Alexandria"}], "energy_above_that_mixture_meV_per_atom": 4}, "structure": {"cell": {"a": 12.088, "b": 6.88, "c": 6.902, "beta": 125.02}, "sites": [["Tl", "4i", 0.2486, 0, 0.7612], ["Ir", "2a", 0, 0, 0], ["Br", "4i", 0.2481, 0, 0.2712], ["Cl", "8j", 0.0105, 0.2384, 0.7728]], "relaxed_in": "r²SCAN+rVV10", "before_relaxation": {"source": "a calculated one from the Alexandria database", "space_group": "C2/m", "cell": {"a": 12.508, "b": 7.094, "c": 7.222, "beta": 124.84}, "sites": [["Tl", "4i", 0.2491, 0, 0.7733], ["Ir", "2a", 0, 0, 0], ["Br", "4i", 0.2398, 0, 0.2902], ["Cl", "8j", 0.0259, 0.2327, 0.7985]]}}, "repeats": [{"of": "relaxation and ground state", "report": ["VASP relaxed Tl₂IrBr₂Cl₄ again in r²SCAN+rVV10, from our DFT code's structure but with its own starting spins, with VASP's own PAW files and energies of the elements. Our DFT code's values are in brackets.", "It has space group C2/m, with a = 12.122 Å (12.088 Å), b = 6.875 Å (6.880 Å), c = 6.892 Å (6.902 Å), β = 124.89° (125.02°), and no atom shifted by more than 0.015 Å within the cell.", "Formation energy: −0.888 eV per atom (−0.886).", "Volume: 26.17 Å³ per atom (26.12).", "Gap: 0.00 eV (0.00).", "Net moment: 1.00 μB per formula unit (1.00).", "Largest site moment: 0.46 μB (0.45).", "Magnetism: undecided, since the lowest states are too close to rank with confidence. One has opposed spins and no net moment, and the results here are for another, which is ferromagnetic, with a net moment of 1.00 μB per formula unit (μ₀M = 0.049 T). The moments within atomic spheres, whose radii are about 0.4 of each atom's shortest bond and so grow with it, are Ir 0.46, Br 0.05, Cl 0.05 μB.", "This is the lowest state found from eight collinear starts. On the structure relaxed from parallel spins, rougher runs with fewer k-points give the states these energies in meV per Ir, by the share of Ir–Ir pairs that are opposed: parallel, 0; none at 6.87 Å, half at 6.89 Å and half at 6.95 Å, +11.9; all at 6.87 Å, none at 6.89 Å and half at 6.95 Å, +21; none at 6.87 Å, all at 6.89 Å and all at 6.95 Å, +22. With each relaxed and with the full k-points, the best other state (all at 6.87 Å, none at 6.89 Å and half at 6.95 Å) lies 4.3 meV per Ir higher. The list leaves out further states, from +23 up.", "The best other state, which lay at +21 meV per Ir in the rougher runs, has relaxed into a structure that differs from this one by a strain of up to 3.2% and shifts of up to 0.37 Å. A start with parallel spins that is relaxed from there reaches no clearly lower form."], "run_times": {"this_calculation": ["The learned potential PET-OMat, finite-difference Hessian to precondition DFT's relaxation, 8 runs: from 7 s to 13 s (both of those: 9 atoms) on 4 vCPUs, summing to 78 s."]}}], "notes_on_the_results": {"notes": ["DFT reaches this structure both by itself and after a learned potential has taken the relaxation's first steps. No distortion of lower symmetry was looked for, except any that an order of spins or orbitals brings, so the crystal may be unstable against one.", "Through its 4 Br and 8 Cl, Tl shares faces with 6 Tl and 4 Ir, and corners with 12 Tl. Through its 2 Br and 4 Cl, Ir shares faces with 8 Tl.", "The relaxed crystal is itself among the listed phases, one from Alexandria.", "Its states at the Fermi level have no value with spin–orbit coupling, since the ground state and the further runs with it and without it don't all have the same net moment, which may or may not be the coupling's doing.", "Spin–orbit coupling takes its largest spin moment from 0.46 to 0.03 μB.", "The run with the coupling was started afresh, and also from larger moments. The starts ended within 0.1 meV per atom of each other, and the first is given. The spins' common axis was held where it started, and another may be lower in energy.", "With spin–orbit coupling, Ir's spin density can point many ways within each atom, and r²SCAN has no unique form for that. The run with it takes the locally collinear form, which follows the spin's direction at each point. The gap and Ir's spin can depend strongly on that choice, and on the code. The projected form, which is our DFT code's default and takes only the spin along one axis, tends to give narrower gaps, and the multicollinear form wider ones. None is known to be the most accurate. We haven't tested this form's energies or densities of states against another code."], "on_the_method": {"known_error": "On compounds with a large volume per atom in our tests, it missed measured formation enthalpies by 0.06 eV per atom and volumes by 1.7% on average. Its competing phases and elements may have used any of our builds. Put on one zero, their energies agreed within 0.13 meV per atom in nine of ten, but about one magnetic run in fifty ended in another state."}}, "run_times": {"relaxation_and_ground_state": ["The learned potential PET-MAD, first guess at the structure, which DFT may not use (9 atoms): 19 s on 4 vCPUs (AMD EPYC).", "Our DFT code, r²SCAN+rVV10 single point, 3 runs (9 atoms): from 13 s to 28 s (both of those: 48 k-points, spin-polarised) on 4 vCPUs (Intel Xeon), summing to 61 s.", "Our DFT code, r²SCAN+rVV10 single point, 9 runs (spin-polarised, light settings): from 9 s (18 atoms, 64 k-points) to 33 s (36 atoms, 36 k-points) on 16 vCPUs, summing to 2.3 min.", "Our DFT code, r²SCAN+rVV10 relaxation, 7 runs (spin-polarised): from 11 s (9 atoms, 72 k-points, 5 steps) to 95 s (36 atoms, 96 k-points, 5 steps) on 16 vCPUs, summing to 4.0 min.", "Our DFT code, r²SCAN+rVV10 single point with band energies, 2 runs (9 atoms, 384 k-points, spin-polarised): 32 s (bands at 39 k-points) and 51 s (bands at 286 k-points) on 16 vCPUs (Intel Xeon).", "Our DFT code, r²SCAN+rVV10 single point (9 atoms, 75 k-points, with the density of states on a finer mesh, spin-polarised): 4.4 min on 4 vCPUs (Intel Xeon).", "Our DFT code, r²SCAN+rVV10+SOC single point, 2 runs (9 atoms, 75 k-points, with the density of states on a finer mesh): 11 to 15 min each on 4 vCPUs (Intel Xeon).", "Together these used 4.2 vCPU-hours."]}}